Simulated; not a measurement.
{"formula": "NaAc4Co3O12", "space_group": "Im-3", "property": "optical response and colour of a metal", "method": {"name": "r²SCAN+U (U = 2.3 eV on Co)", "program": "dft", "known_error": "In our tests on 21 metals, its reflectance near 633 nm missed the measured one by 4 percentage points in the median, but by 19 to 28 in copper, TiN and AuAl₂, and in an earlier test by 38 in VN."}, "notes": ["The spectrum is that of independent particles, without local fields or spin–orbit coupling. The free electrons' damping isn't calculated, but taken as 0.1 eV. The transitions between bands are smeared by 0.1 eV, and their lifetimes, which would smooth peaks and dips, are left out.", "A reflectance is a flat surface's at normal incidence, and the colour is that of its mirror reflection in daylight. They and ε are means over polarisations. The film is free-standing and has that mean ε, and the sunlight is AM1.5G. The sphere is far smaller than the wavelength, and a value for a range is a mean over photon energy.", "These are the figures of the magnetic order that is given, and can change much with that order. The plasma energy and colour can be far off if the moments are false.", "The lowest plasmon is taken as the first energy at which ε₁ rises through zero with an ε₂ under 2, or under 5 if that zero is sharp.", "The remaining notes are on the crystal's structure and ground state.", "r²SCAN+U can choose the wrong magnetic order, or give one to a crystal that really has none.", "With a U, an order of the d orbitals can distort a crystal far more than it really does."], "caution": "The crystal's structure or ground state is in some doubt; see the notes after the results.", "values": {"unscreened_plasma_energy_of_free_electrons_eV": 1.91, "lowest_plasmon_eV": null, "interband_onset_eV": null, "reflectance_percent": {"450 nm": 18, "550 nm": 19, "633 nm": 15, "650 nm": 14}, "permittivity_at_633_nm": {"ε1": 4.2, "ε2": 2.0}, "interband_ε2": {"0.5 eV": 7.3, "0.75 eV": 7.4, "1 eV": 7.9, "1.25 eV": 5.2, "1.5 eV": 2.8, "2 eV": 2.0, "3 eV": 3.1, "5 eV": 1.7}, "colour_CIELAB": {"L*": 49, "a*": -3, "b*": -2, "C*": 4}, "sunlight_absorbed_by_an_opaque_piece_percent": 78, "daylight_through_a_10_nm_film_percent": 74, "absorption_of_a_small_sphere_in_water_um2_per_um3": {"400 to 700 nm": 9.0, "700 to 1350 nm": 12}, "mean_interband_ε2_from_800_to_2500_nm": 6.3}, "structure": {"cell": {"a": 7.866}, "sites": [["Na", "2a", 0, 0, 0], ["Co", "6b", 0, 0.5, 0.5], ["Ac", "8c", 0.25, 0.25, 0.25], ["O", "12d", 0.2705, 0, 0], ["O", "12e", 0.2467, 0, 0.5]], "relaxed_in": "r²SCAN+U (U = 2.3 eV on Co)", "starting_structure": "a calculated one from the Alexandria database"}, "ground_state": {"method": "r²SCAN+U", "program": "dft", "energy_above_hull_meV_per_atom": 22, "magnetic_order": "ferromagnetic"}, "notes_on_the_results": {"notes": ["The mean ε₁ first rises through zero at 0.59 eV, but with an ε₂ of 9.1 that is too damped to count as a plasmon. The mean ε has no plasmon up to 24 eV.", "Up to 8 eV, the mean ε₂ of the transitions between bands has local peaks of 8.1 at 0.9 eV, 5.6 at 3.4 eV and 2.1 at 5.5 eV. It is already over 1 at 0.3 eV, the lowest energy that is looked at, so no onset is given.", "Between 0.5 and 5 eV, a small sphere of it in water absorbs with its most prominent peak at 3.64 eV, where its cross-section for each volume is 34 μm² per μm³ and ε is 2.1 + 4.2i. The sphere's plasmon needs ε₁ near −3.5 and a small ε₂.", "The remaining notes are on the crystal's structure and ground state.", "The crystal's structure is within 0.1 Å of space group Im-3m.", "The crystal's relaxation began in space group Im-3m with 20 atoms in the primitive cell, and didn't keep that symmetry.", "The crystal comes out as a metal with its U, which suits insulators: a U favours moments, and an order of charges or orbitals that would open a gap can be missed."]}, "run_times": {"this_property": ["r²SCAN+U single point with independent-particle optics (20 atoms, 8×8×8 k-mesh, 141 empty bands, k·p interpolation between the k-points, spin-polarised): 1.9 h on 16 vCPUs (Intel Xeon)."]}}